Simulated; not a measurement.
{"defect": "interstitial O", "place": "1.8 Å into the amorphous InGaZnO₄ from interface 1, amorphous InGaZnO₄ under amorphous SiO₂", "stack": "amorphous SiO₂ on amorphous InGaZnO₄", "series": ["interstitial O in a stack of amorphous SiO₂ on amorphous InGaZnO₄, by its depth at interface 1, amorphous InGaZnO₄ under amorphous SiO₂"], "model": "The clean cell has 245 atoms and is 11.0 × 11.0 Å in the plane. It repeats 14 Å of amorphous InGaZnO₄ and 12 Å of amorphous SiO₂, with no vacuum. The periodic stack has 14 Å of amorphous InGaZnO₄ and 12 Å of amorphous SiO₂, with two abrupt interfaces and no hydrogen. Both glasses were melted and quenched together, with walls to keep their cations from mixing, on the learned potential NEP89, and then annealed on the learned potential PET-MAD, while a restraint kept the layers from polarising along the normal. This one was chosen from 8 that r²SCAN relaxed, by their energies, gaps, built-in fields and odd coordinations. r²SCAN aged it by keeping whichever of 644 local disturbances lowered it, and relaxed its atoms and its period at a fixed area. The disorder of so small a cell leaves a built-in field of about 0.6 V/nm in the amorphous SiO₂, in r²SCAN. It is one model of many possible local structures.", "method": "Plane-wave PAW DFT in our DFT code, with waves that fade out about a cutoff of 510 eV and end at 561, the one k-point (¼, ¼, ¼) and 0.01 eV of Gaussian smearing. The meta-GGA r²SCAN and the screened hybrid HSE06 each relaxed all the atoms, at a fixed lattice. The learned potential PET-MAD, which knows no charge, relaxed 126 starts near this site and proposed 32 forms. Rough neutral single points, and then the relaxed states' orbitals, suggested which charges could be stable with the Fermi level between about -0.4 and 4.2 eV on HSE06's scale below. No charge past ±4 was tried, nor past ±2 in a cell that differs from the clean one only by an O atom or an added H. r²SCAN relaxed the likeliest forms, and some that were built by rule, with the charge +2, +1, 0, −1 or −2. In each charge that it held, it also relaxed any new form among the lowest two that another learned potential found from those forms and 32 or more distortions. That search had two rounds, whose starts and forms are counted together, repeats included. The second had more and other distortions, and handed up to twice as many forms to r²SCAN. HSE06 relaxed the lowest of them and further starts, with the charge +2, +1, 0, −1 or −2. Each charge's lowest state was then solved again, in every functional, with a free spin and a search for lower electronic states. A charge counts only if it stays at the defect. Its periodic images are removed by this study's own solution of Komsa and Pasquarello's model, with a Gaussian charge and a fitted dipole between layers of calculated permittivity, lined up at the far atoms. As a check, HSE06 relaxed each state again in a cell of twice the area, without that search. A layer's band edges are calculated apart, in the same functional on a k-mesh, and lined up by the potential at its inner atoms. They are the bulk material's, and lack a thin layer's confinement, though a monolayer's are those of the lone sheet. A crystal's have r²SCAN's shift from spin–orbit coupling, which nothing else has, and a glass's lie in the tails of its bands. No energy has vibrations or temperature.", "known_errors": "Against 10 measured levels of dangling bonds at Si and SiC under SiO₂, HSE06 was 0.58 eV off on average (28% of the gap). That failed our check, as it did no better between like cases than predicting no change. On Si its +1/0 levels were on average 0.31 eV too low (28%), and its 0/−1 levels 0.13 eV too high (12%). On SiC those of a C adatom over a second-layer C, which may not be the measured centre, were 2.01 eV too high (62%). Against 46 measured levels of main-group defects in bulk crystals, placed in the middle of such stacks' channels, HSE06 gave a value for 43, and was 0.13 eV off on average (7% of the gap). That missed our marks, but beat predicting no change between like cases. Against 24 measured levels of transition metals placed likewise, HSE06 was 0.18 eV off on average (13% of the gap). That passed our check. Against 9 measured levels in insulators, which are less surely assigned, HSE06 gave a value for 7, and was 0.54 eV off on average (8% of the insulator's calculated gap), mostly too low. That missed our marks, but beat predicting no change between like cases. Against 36 measured valence offsets at insulators, HSE06 was 0.73 eV off on average (36% of their size), mostly too low. That missed our marks, but beat predicting no change between like cases. HSE06's isotropic hyperfine couplings were a median of 22% from 9 measured ones. That missed our marks, but beat predicting no change between like cases. This stack's HSE06 barrier for holes from amorphous InGaZnO₄ into amorphous SiO₂, as a mean over its interfaces, is 0.81 eV (51%) under one laboratory's measurement. A 4×4 k-mesh moved r²SCAN's formation energies of seven defects by up to 0.03 eV (about 1%) in a stack on Si that is 12 Å wide, and a Si vacancy's by 0.18 eV (about 5%) in one of 11 Å. The search for forms had one round unless the method says two, and it can miss a lower one, above all in a glass. After one round, a harder search put some charge over 0.1 eV lower in r²SCAN in 18 of 70 random defects, by 0.55 eV on average (19% of those formation energies) and up to 1.3. After two, a third round did so in 8 of 50 others, by 0.47 eV on average (23% of those formation energies) and up to 1.0. A state with fewer than two unpaired electrons had our DFT code's light search for lower electronic states, and its standard one lowered none of 180 such states. In 139 defects, VASP's r²SCAN levels on the same structures differed by 0.02 eV on average (0.8% of the first layer's HSE06 gap).", "notes": ["In HSE06 these atoms have left their sites in the clean stack, by up to 1.8 Å: in charge −2, O196. The energies and levels of such a charge include that rearrangement.", "In charge +2 the atoms ended in different forms in HSE06 and r²SCAN, so part of their difference is one of structure.", "In HSE06's charge −2 the stack has rebonded well beyond the defect, and an atom over 5 Å away has moved by over 1 Å. Its energy and levels include that rearrangement.", "In HSE06's charge +2, +1, 0 and −2 the added atom has displaced one of the stack's own, which leaves O196 or O207 as the interstitial. ", "In a cell of twice the area, charge +2, +1 and 0 relaxed to other bonds, which is part of its change there.", "In HSE06's charge −2 the atoms that have moved or rebonded reach nearly or right across the cell, so that form may need its own periodic images. A cell of twice the area gave no check of it.", "The defect may have further levels in its own layer's wider gap, since a charge whose orbital lies in the bands of amorphous InGaZnO₄ can't be kept on it here.", "In charge +2 it lies 2.9 Å into the amorphous InGaZnO₄ from interface 1, amorphous InGaZnO₄ under amorphous SiO₂.", "In charge −2 it lies 3.2 Å into the amorphous InGaZnO₄ from interface 1, amorphous InGaZnO₄ under amorphous SiO₂."], "conventions": "Edges, levels and orbitals count from each functional's own valence edge of amorphous InGaZnO₄, where that layer comes nearest to the defect. A formation energy has the Fermi level there, and exchanges atoms with O₂ molecules. Atoms keep their numbers in the clean stack. The near atoms' places count from the defect's centre, with z across the layers. Each is at its periodic image nearest that, so a bond may cross the cell's edge. An IAO charge is an atom's charge in our DFT code's intrinsic atomic orbitals. A distortion includes any shift of whole layers against each other, which so small a cell can exaggerate.", "band_edges_eV": {"HSE06": {"amorphous InGaZnO₄": {"valence": 0.0, "conduction": 2.62}, "amorphous SiO₂": {"valence": -0.41, "conduction": 7.07}}, "HISS": {"amorphous InGaZnO₄": {"valence": 0.0, "conduction": 3.55}, "amorphous SiO₂": {"valence": -0.54, "conduction": 8.01}}, "TASK": {"amorphous InGaZnO₄": {"valence": 0.0, "conduction": 2.47}, "amorphous SiO₂": {"valence": -0.6, "conduction": 7.89}}, "r²SCAN": {"amorphous InGaZnO₄": {"valence": 0.0, "conduction": 1.51}, "amorphous SiO₂": {"valence": -0.42, "conduction": 5.94}}}, "lowest held charges as the Fermi level rises through the gap of amorphous InGaZnO₄": {"HSE06": ["+2", "+1", "0", "−2"], "HISS": ["+2", "+1", "0", "−2"], "TASK": ["+2", "+1", "0", "−2"], "r²SCAN": ["+1", "0", "−2"]}, "charge_transition_levels": [{"charges": "+2/+1", "eV": {"HSE06": 0.97, "HISS": 1.35, "TASK": 0.38}, "against amorphous InGaZnO₄": {"in the gap": ["HSE06", "HISS", "TASK"], "under the valence edge": ["r²SCAN"]}, "in_HSE06": {"both_charges_can_be_the_lowest": true, "mass_weighted_distortion_angstrom_root_u": 7.2, "note": "The two charges differ in their bonds, so the distortion and any relaxation energy include that rebonding, which may have a barrier.", "from the edges of amorphous InGaZnO₄, eV": {"over_valence": 0.97, "under_conduction": 1.65}, "from the edges of amorphous SiO₂, eV": {"over_valence": 1.37, "under_conduction": 6.1}, "at the fixed atoms of charge +2": {"vertical_level_eV": 3.01, "relaxation_energy_eV": 2.04}, "eV in a cell of twice the area": 0.9}}, {"charges": "+1/0", "eV": {"HSE06": 1.65, "HISS": 2.22, "TASK": 0.58, "r²SCAN": 0.56}, "against amorphous InGaZnO₄": {"in the gap": ["HSE06", "HISS", "TASK", "r²SCAN"]}, "in_HSE06": {"both_charges_can_be_the_lowest": true, "mass_weighted_distortion_angstrom_root_u": 12.2, "note": "The two charges differ in their bonds, so the distortion and any relaxation energy include that rebonding, which may have a barrier.", "from the edges of amorphous InGaZnO₄, eV": {"over_valence": 1.65, "under_conduction": 0.97}, "from the edges of amorphous SiO₂, eV": {"over_valence": 2.06, "under_conduction": 5.42}, "at the fixed atoms of charge +1": {"vertical_level_eV": 3.51, "relaxation_energy_eV": 1.86}, "at the fixed atoms of charge 0": {"vertical_level_eV": -0.03, "relaxation_energy_eV": 1.68}, "eV in a cell of twice the area": 1.63}}, {"charges": "0/−2", "eV": {"HSE06": 1.87, "HISS": 2.27, "TASK": 0.93, "r²SCAN": 0.99}, "against amorphous InGaZnO₄": {"in the gap": ["HSE06", "HISS", "TASK", "r²SCAN"]}, "in_HSE06": {"both_charges_can_be_the_lowest": true, "mass_weighted_distortion_angstrom_root_u": 18.0, "note": "The two charges differ in their bonds, so the distortion and any relaxation energy include that rebonding, which may have a barrier.", "from the edges of amorphous InGaZnO₄, eV": {"over_valence": 1.87, "under_conduction": 0.75}, "from the edges of amorphous SiO₂, eV": {"over_valence": 2.28, "under_conduction": 5.2}}}], "U = E(q+1) + E(q−1) − 2E(q), in eV, by q": {"+1": {"HSE06": 0.68, "HISS": 0.86, "TASK": 0.2, "r²SCAN": 0.68}}, "charge_states": [{"charge": "+2", "formation_energy_eV": {"HISS": -2.65}, "in_HSE06": {"net_spin_moment_mu_B": 2, "atoms": [{"atom": "O246", "bonds_angstrom": {"Si151": 1.653, "Zn53": 1.967, "In28": 2.117}, "bond_angles_degrees": [103.0, 117.2, 137.2], "iao_charge": -0.99}, {"atom": "O207", "bonds_angstrom": {"O196": 1.19}, "iao_charge": 0.04, "iao_charge_in_the_clean_stack": -1.0}, {"atom": "O196", "bonds_angstrom": {"O207": 1.19}, "iao_charge": 0.07, "iao_charge_in_the_clean_stack": -0.86}, {"atom": "Ga18", "bonds_angstrom": {"O70": 1.834, "O83": 1.834, "O64": 1.866, "O188": 1.911}, "bond_angles_degrees": [91.2, 91.3, 96.6, 110.5, 111.9, 148.5], "iao_charge": 1.04, "iao_charge_in_the_clean_stack": 1.05}, {"atom": "In26", "bonds_angstrom": {"O220": 2.034, "O226": 2.049, "O202": 2.116, "O79": 2.119, "O136": 2.403}, "iao_charge": 1.23, "iao_charge_in_the_clean_stack": 1.23}, {"atom": "In28", "bonds_angstrom": {"O131": 1.948, "O136": 2.086, "O246": 2.117, "O223": 2.127}, "bond_angles_degrees": [89.4, 95.4, 101.2, 118.5, 121.7, 128.6], "iao_charge": 1.33, "iao_charge_in_the_clean_stack": 1.3}, {"atom": "In30", "bonds_angstrom": {"O107": 1.972, "O127": 2.022, "O123": 2.091, "O176": 2.144}, "bond_angles_degrees": [97.2, 102.0, 104.9, 112.9, 113.7, 125.0], "iao_charge": 1.32, "iao_charge_in_the_clean_stack": 1.3}, {"atom": "O202", "bonds_angstrom": {"Si157": 1.66, "In26": 2.116, "In25": 2.127}, "bond_angles_degrees": [96.4, 124.7, 129.6], "iao_charge": -0.88, "iao_charge_in_the_clean_stack": -0.91}], "new_bonds_angstrom": {"Ga9–O231": 2.12, "Ga18–O188": 1.91, "In26–O202": 2.12, "In28–O246": 2.12, "In37–O130": 2.13, "Zn49–O61": 2.09, "Zn53–O246": 1.97, "Si151–O246": 1.65, "O196–O207": 1.19}, "broken_bonds_angstrom": {"Ga18–O196": 2.47, "In26–O196": 3.04, "In28–O196": 3.85, "In28–O207": 2.84, "In30–O202": 2.93, "In36–O130": 2.88, "Zn49–O178": 2.56, "Zn50–O220": 3.17, "Zn53–O207": 2.82, "Si151–O207": 4.26}, "largest_move_of_a_host_atom_angstrom": {"within 5 Å": 2.94, "beyond": 0.93}, "hirshfeld_spins": {"O207": 0.93, "O196": 0.92}, "hyperfine_couplings_MHz": [{"atom": "O207", "isotope": "O-17", "isotropic": -43.2, "principal_values": [-93.7, -86.4, 50.6]}, {"atom": "O196", "isotope": "O-17", "isotropic": -40.9, "principal_values": [-93.5, -80.9, 51.5]}, {"atom": "Ga18", "isotope": "Ga-69", "isotropic": -13.0, "principal_values": [-14.9, -14.0, -10.1]}, {"atom": "O136", "isotope": "O-17", "isotropic": -4.1, "principal_values": [-6.5, -3.0, -2.8]}], "included_correction_for_periodic_images_eV": 0.16, "near_atoms_angstrom": {"O246": [0.12, -0.06, -0.16], "Si151": [-1.3, -0.19, 0.67], "Zn53": [-0.36, 1.13, -1.66], "In28": [2.18, -0.35, 0.22], "O244": [-1.67, 1.29, 1.22], "O230": [-1.01, -1.17, 1.91], "O184": [-2.57, -0.65], "O243": [-0.6, 2.82, -0.6], "O207": [1.49, -0.83, -2.48], "O83": [-1.14, -0.24, -2.8], "Si174": [-1.01, 2.74, 0.97], "O64": [-1.04, -2.72, -1.01], "O223": [2.59, 1.55, -0.65], "O131": [2.18, -0.61, 2.15], "O116": [0.3, 2.94, 1.88], "Ga18": [-1.17, -2.07, -2.75], "O196": [1.22, -3.25], "O136": [3.58, -1.39, -0.92], "In25": [-3.24, -0.1, -2.42], "O123": [-3.31, 1.82, -1.59], "O188": [-2.99, -2.09, -3.34], "In30": [-4.8, 1.67, -0.13], "O70": [-0.83, -3.66, -3.59], "O226": [3.51, 0.39, -3.83], "O107": [-4.35, 2.58, 1.56], "Si157": [5.18, -1.19, -0.56], "O127": [5.4, -0.06, 0.53], "In26": [4.25, -1.43, -3.22], "O202": [-5.28, -0.55, -1.99], "O176": [4.76, 2.95, -1.08], "O220": [3.52, -3.33, -3.24], "O79": [-5.43, -2.06, -4.75]}}, "change of HSE06's formation energy in a cell of twice the area, eV": 0.13, "higher_forms_without_the_electronic_search": {"r²SCAN": [{"eV_higher": 0.5, "net_spin_moment_mu_B": 0, "new_bonds_angstrom": {"Ga9–O231": 2.1, "Ga18–O188": 1.98, "In26–O202": 2.22, "In26–O207": 2.49, "In28–O246": 2.12, "In37–O130": 2.17, "Zn49–O61": 2.08, "Zn53–O246": 1.95, "Si151–O246": 1.64, "O196–O207": 1.33}, "broken_bonds_angstrom": {"In26–O196": 2.97, "In28–O196": 3.37, "In30–O202": 3.02, "In36–O130": 2.64, "Zn49–O178": 2.78, "Zn53–O207": 2.94, "Si151–O207": 4.48}}, {"eV_higher": 0.53, "net_spin_moment_mu_B": 0, "new_bonds_angstrom": {"Ga9–O231": 2.18, "Ga18–O188": 2.07, "In26–O234": 2.37, "In28–O127": 2.43, "In28–O246": 2.29, "In37–O130": 2.19, "Zn41–O207": 2.12, "Zn49–O61": 2.12, "Zn53–O246": 1.94, "Si151–O246": 1.64, "O196–O207": 1.36}, "broken_bonds_angstrom": {"In28–O196": 3.27, "Zn49–O178": 2.68, "Si151–O207": 4.07}}, {"eV_higher": 0.76, "net_spin_moment_mu_B": 0, "new_bonds_angstrom": {"Ga9–O231": 2.17, "Ga18–O188": 1.96, "In26–O207": 2.31, "In26–O234": 2.41, "In28–O127": 2.37, "In28–O246": 2.24, "In37–O130": 2.16, "Zn49–O61": 2.08, "Zn53–O246": 1.94, "Si151–O246": 1.66, "O196–O207": 1.28}, "broken_bonds_angstrom": {"In26–O196": 2.94, "In28–O196": 3.66, "In28–O207": 3.28, "Zn49–O178": 2.79, "Zn53–O207": 3.0, "Si151–O207": 4.62}}, {"eV_higher": 1.32, "net_spin_moment_mu_B": 0, "new_bonds_angstrom": {"In26–O234": 2.38, "In28–O127": 2.06, "In28–O212": 2.15, "Zn53–O223": 2.26, "O131–O246": 1.46, "O207–O246": 1.45}, "broken_bonds_angstrom": {"In28–O207": 2.85, "In28–O223": 3.24, "In30–O127": 3.49}}, {"eV_higher": 1.76, "net_spin_moment_mu_B": 0, "new_bonds_angstrom": {"In28–O246": 2.18, "O131–O246": 1.37}}, {"eV_higher": 2.17, "net_spin_moment_mu_B": 0, "new_bonds_angstrom": {"In28–O127": 2.31, "In28–O246": 2.25, "Zn53–O246": 1.98, "O207–O246": 1.36}, "broken_bonds_angstrom": {"In28–O207": 2.81, "Zn53–O207": 2.82}}]}}, {"charge": "+1", "formation_energy_eV": {"HSE06": -0.73, "HISS": -1.3, "r²SCAN": 0.13}, "in_HSE06": {"net_spin_moment_mu_B": 1, "atoms": [{"atom": "O246", "bonds_angstrom": {"Si151": 1.648, "Zn53": 1.965, "In28": 2.092}, "bond_angles_degrees": [104.6, 113.9, 139.9], "iao_charge": -0.98}, {"atom": "O207", "bonds_angstrom": {"O196": 1.288, "In26": 2.38}, "bond_angles_degrees": [110.5], "iao_charge": -0.24, "iao_charge_in_the_clean_stack": -1.0}, {"atom": "O196", "bonds_angstrom": {"O207": 1.288, "Ga18": 2.011}, "bond_angles_degrees": [123.2], "iao_charge": -0.23, "iao_charge_in_the_clean_stack": -0.86}, {"atom": "In26", "bonds_angstrom": {"O220": 2.046, "O226": 2.073, "O202": 2.188, "O79": 2.218, "O136": 2.341, "O207": 2.38}, "iao_charge": 1.24, "iao_charge_in_the_clean_stack": 1.23}, {"atom": "In28", "bonds_angstrom": {"O131": 1.964, "O136": 2.07, "O246": 2.092, "O223": 2.158}, "bond_angles_degrees": [89.9, 97.9, 100.3, 113.3, 114.6, 137.9], "iao_charge": 1.33, "iao_charge_in_the_clean_stack": 1.3}, {"atom": "In30", "bonds_angstrom": {"O107": 1.975, "O127": 2.015, "O123": 2.084, "O176": 2.132}, "bond_angles_degrees": [97.5, 102.9, 104.1, 113.5, 114.6, 123.1], "iao_charge": 1.31, "iao_charge_in_the_clean_stack": 1.3}, {"atom": "O202", "bonds_angstrom": {"Si157": 1.651, "In25": 2.148, "In26": 2.188}, "bond_angles_degrees": [95.9, 120.8, 136.7], "iao_charge": -0.89, "iao_charge_in_the_clean_stack": -0.91}, {"atom": "In36", "bonds_angstrom": {"O63": 2.096, "O209": 2.119, "O243": 2.132, "O66": 2.136, "O85": 2.195}, "iao_charge": 1.26, "iao_charge_in_the_clean_stack": 1.23}], "new_bonds_angstrom": {"Ga9–O231": 2.13, "Ga18–O188": 1.99, "In26–O202": 2.19, "In26–O207": 2.38, "In28–O246": 2.09, "In37–O130": 2.15, "Zn49–O61": 2.07, "Zn53–O246": 1.96, "Si151–O246": 1.65, "O196–O207": 1.29}, "broken_bonds_angstrom": {"In26–O196": 3.08, "In28–O196": 3.69, "In28–O207": 2.83, "In30–O202": 3.0, "In36–O130": 2.83, "Zn49–O178": 2.76, "Zn50–O220": 2.7, "Zn53–O207": 3.12, "Si151–O207": 4.6}, "largest_move_of_a_host_atom_angstrom": {"within 5 Å": 3.29, "beyond": 0.72}, "hirshfeld_spins": {"O207": 0.48, "O196": 0.46}, "hyperfine_couplings_MHz": [{"atom": "O207", "isotope": "O-17", "isotropic": -49.5, "principal_values": [-229.1, 37.8, 42.8]}, {"atom": "O196", "isotope": "O-17", "isotropic": -50.7, "principal_values": [-222.1, 32.7, 37.3]}, {"atom": "Ga18", "isotope": "Ga-69", "isotropic": -25.3, "principal_values": [-26.6, -25.5, -23.7]}, {"atom": "O136", "isotope": "O-17", "isotropic": -10.5, "principal_values": [-14.8, -8.5, -8.2]}], "localised_orbitals": [{"eV": 3.06, "spin": "down", "filling": 0.0, "share_on_the_near_atoms": 0.91, "largest_shares": {"O207": 0.44, "O196": 0.42}}], "included_correction_for_periodic_images_eV": 0.05, "near_atoms_angstrom": {"O246": [0.09, -0.1, -0.18], "Si151": [-1.32, -0.21, 0.66], "Zn53": [-0.32, 1.11, -1.67], "In28": [2.13, -0.47, 0.07], "O244": [-1.69, 1.27, 1.2], "O230": [-1.05, -1.18, 1.91], "O184": [-2.58, -0.68, -0.28], "O243": [-0.59, 2.81, -0.6], "Si174": [-1.01, 2.71, 0.96], "O83": [-1.16, -0.16, -2.83], "O223": [2.59, 1.5, -0.68], "O131": [2.22, -0.64, 2.03], "O64": [-1.02, -2.75, -1.08], "O207": [1.75, -1.0, -2.68], "O116": [0.28, 2.9, 1.89], "Ga18": [-0.99, -2.01, -2.83], "O85": [0.71, 2.29, -2.87], "O196": [1.0, -1.95, -3.12], "O136": [3.64, -1.51, -0.91], "In25": [-3.24, -0.12, -2.42], "O123": [-3.34, 1.82, -1.62], "In36": [0.55, 4.18, -1.77], "O66": [2.41, 4.19, -0.72], "In30": [-4.82, 1.66, -0.16], "O107": [-4.37, 2.59, 1.53], "O226": [3.61, 0.49, -3.88], "In26": [4.03, -1.43, -3.21], "O63": [-0.45, -5.33, -0.67], "Si157": [5.23, -1.24, -0.6], "O127": [5.45, -0.1, 0.48], "O176": [4.74, 2.93, -1.09], "O202": [-5.3, -0.61, -2.06], "O220": [3.46, -3.39, -3.3], "O209": [1.61, -5.49, -3.04], "O79": [-5.45, -2.03, -4.72]}}, "change of HSE06's formation energy in a cell of twice the area, eV": 0.06, "higher_forms_without_the_electronic_search": {"r²SCAN": [{"eV_higher": 0.19, "net_spin_moment_mu_B": 1, "new_bonds_angstrom": {"Ga9–O231": 2.16, "Ga18–O188": 1.98, "In26–O207": 2.26, "In26–O234": 2.44, "In28–O127": 2.47, "In28–O246": 2.2, "In37–O130": 2.16, "Zn49–O61": 2.08, "Zn50–O196": 2.27, "Zn53–O246": 1.95, "Si151–O246": 1.65, "O196–O207": 1.31}, "broken_bonds_angstrom": {"In26–O196": 2.87, "In28–O196": 3.7, "In28–O207": 3.27, "Zn49–O178": 2.82, "Zn53–O207": 2.95, "Si151–O207": 4.68}}, {"eV_higher": 1.02, "net_spin_moment_mu_B": 1, "new_bonds_angstrom": {"O131–O246": 1.34}}, {"eV_higher": 1.59, "net_spin_moment_mu_B": 1, "new_bonds_angstrom": {"In28–O127": 2.25, "In28–O246": 2.38, "O207–O246": 1.38}, "broken_bonds_angstrom": {"In28–O207": 2.81}}, {"eV_higher": 1.73, "net_spin_moment_mu_B": 1, "new_bonds_angstrom": {"In28–O127": 2.32, "Si151–O246": 1.76, "O207–O246": 1.32}, "broken_bonds_angstrom": {"Si151–O207": 2.63}}, {"eV_higher": 2.32, "net_spin_moment_mu_B": 1, "new_bonds_angstrom": {"Si151–O246": 1.75, "O244–O246": 1.36}, "broken_bonds_angstrom": {"Si151–O244": 2.44}}]}}, {"charge": "0", "formation_energy_eV": {"HSE06": 0.92, "HISS": 0.92, "r²SCAN": 0.69}, "in_HSE06": {"net_spin_moment_mu_B": 0, "atoms": [{"atom": "O246", "bonds_angstrom": {"Si151": 1.614, "Zn53": 1.959, "In28": 2.172}, "bond_angles_degrees": [100.2, 110.1, 149.7], "iao_charge": -1.0}, {"atom": "In28", "bonds_angstrom": {"O131": 1.967, "O207": 2.152, "O246": 2.172, "O136": 2.188, "O223": 2.195}, "iao_charge": 1.31, "iao_charge_in_the_clean_stack": 1.3}, {"atom": "O196", "bonds_angstrom": {"O207": 1.44, "Ga18": 1.988, "In26": 2.268}, "bond_angles_degrees": [90.0, 107.1, 161.2], "iao_charge": -0.44, "iao_charge_in_the_clean_stack": -0.86}, {"atom": "In36", "bonds_angstrom": {"O209": 2.097, "O243": 2.109, "O63": 2.11, "O85": 2.144, "O66": 2.22}, "iao_charge": 1.25, "iao_charge_in_the_clean_stack": 1.23}, {"atom": "O130", "bonds_angstrom": {"Ga14": 1.828, "Zn56": 2.041, "In37": 2.224}, "bond_angles_degrees": [91.0, 113.1, 125.5], "iao_charge": -0.92, "iao_charge_in_the_clean_stack": -0.93}, {"atom": "Zn49", "bonds_angstrom": {"O203": 1.952, "O226": 1.991, "O61": 2.145, "O100": 2.245}, "bond_angles_degrees": [77.0, 88.5, 111.9, 118.1, 122.4, 139.5], "iao_charge": 1.53, "iao_charge_in_the_clean_stack": 1.52}, {"atom": "O178", "bonds_angstrom": {"Ga11": 1.853, "Zn41": 1.927, "In24": 2.088}, "bond_angles_degrees": [103.4, 121.6, 128.2], "iao_charge": -0.99, "iao_charge_in_the_clean_stack": -1.03}, {"atom": "Si151", "bonds_angstrom": {"O230": 1.611, "O246": 1.614, "O244": 1.625, "O184": 1.641}, "bond_angles_degrees": [106.3, 107.3, 107.9, 108.5, 113.2, 113.5], "iao_charge": 1.76, "iao_charge_in_the_clean_stack": 1.76}], "new_bonds_angstrom": {"Ga9–O231": 2.24, "Ga18–O188": 2.28, "In28–O246": 2.17, "In37–O130": 2.22, "Zn41–O207": 2.12, "Zn49–O61": 2.15, "Zn53–O246": 1.96, "Si151–O246": 1.61, "O196–O207": 1.44}, "broken_bonds_angstrom": {"In28–O196": 3.13, "In36–O130": 2.59, "Zn49–O178": 2.58, "Si151–O207": 4.12}, "largest_move_of_a_host_atom_angstrom": {"within 5 Å": 2.57, "beyond": 0.48}, "included_correction_for_periodic_images_eV": 0.0, "near_atoms_angstrom": {"O246": [0.0, 0.0, 0.0], "Si151": [-1.42, -0.13, 0.76], "Zn53": [-0.2, 1.08, -1.62], "In28": [2.11, -0.48, -0.12], "O230": [-1.21, -1.09, 2.03], "O244": [-1.82, 1.35, 1.29], "O207": [1.49, -0.22, -2.16], "O184": [-2.64, -0.61, -0.22], "O243": [-0.6, 2.82, -0.57], "O131": [2.26, -0.67, 1.83], "O64": [-0.96, -2.63, -1.09], "O83": [-1.13, -0.09, -2.86], "O223": [2.58, 1.59, -0.66], "Si174": [-1.1, 2.75, 0.96], "Ga18": [-0.66, -1.87, -2.8], "O196": [1.26, -1.38, -2.99], "O116": [0.16, 2.97, 1.93], "O85": [0.66, 2.39, -2.88], "Zn41": [2.51, 1.57, -2.64], "O136": [3.67, -1.53, -1.25], "In36": [0.41, 4.21, -1.78], "O66": [2.37, 4.27, -0.73], "In26": [3.49, -1.53, -3.38], "Ga14": [-2.99, 3.1, -2.99], "O63": [-0.46, -5.24, -0.63], "O226": [3.55, 0.43, -3.93], "O130": [-2.04, 4.59, -2.54], "Zn56": [-2.34, 5.17, -0.6], "O178": [3.43, 3.02, -3.52], "O203": [-4.02, 0.46, -4.33], "In37": [-2.46, -4.34, -3.26], "O209": [1.57, 5.4, -3.06], "O61": [-4.71, 3.17, -3.74], "In24": [2.43, 4.34, -4.79], "Ga11": [4.85, 4.02, -2.88], "Zn49": [5.26, 1.38, -4.31], "O100": [4.25, 1.32, -6.31]}}, "change of HSE06's formation energy in a cell of twice the area, eV": 0.04, "higher_forms_without_the_electronic_search": {"r²SCAN": [{"eV_higher": 0.05, "net_spin_moment_mu_B": 0, "new_bonds_angstrom": {"Ga9–O231": 2.14, "Ga18–O188": 2.01, "In26–O202": 2.28, "In26–O207": 2.44, "In28–O212": 2.32, "In28–O246": 2.14, "In37–O130": 2.18, "Zn49–O61": 2.1, "Zn50–O196": 2.14, "Zn53–O246": 1.94, "Si151–O246": 1.63, "O196–O207": 1.48}, "broken_bonds_angstrom": {"In26–O196": 2.92, "In28–O196": 3.15, "In28–O223": 2.71, "In30–O202": 2.91, "In37–O188": 2.55, "Zn49–O178": 2.8, "Zn53–O207": 2.68, "Si151–O207": 4.43}}, {"eV_higher": 0.36, "net_spin_moment_mu_B": 0, "new_bonds_angstrom": {"Ga9–O231": 2.12, "Ga18–O188": 2.12, "In26–O202": 2.31, "In26–O207": 2.2, "In28–O212": 2.26, "In28–O246": 2.13, "In37–O130": 2.21, "Zn41–O207": 2.3, "Zn49–O61": 2.06, "Zn53–O246": 1.94, "Si151–O246": 1.63, "O196–O207": 1.48}, "broken_bonds_angstrom": {"In26–O196": 2.95, "In28–O207": 2.85, "In28–O223": 2.99, "In30–O202": 2.91, "In36–O130": 2.63, "Zn49–O178": 2.94, "Zn53–O207": 2.97, "Si151–O207": 4.93}}, {"eV_higher": 0.46, "net_spin_moment_mu_B": 0, "new_bonds_angstrom": {"In28–O212": 2.33, "In28–O246": 2.18, "Zn41–O207": 1.93, "Zn53–O246": 1.91, "Si151–O246": 1.63, "O207–O223": 1.48}, "broken_bonds_angstrom": {"In28–O223": 3.12, "Zn41–O223": 2.48, "Zn53–O207": 3.12, "Si151–O207": 4.66}}, {"eV_higher": 1.14, "net_spin_moment_mu_B": 0, "new_bonds_angstrom": {"Ga18–O207": 2.14, "In28–O127": 2.21, "Zn49–O61": 2.16, "Zn50–O196": 2.07, "Zn53–O246": 2.03, "Zn54–O108": 2.14, "O207–O246": 1.47}, "broken_bonds_angstrom": {"In28–O196": 4.02, "Zn50–O114": 2.74, "Zn53–O207": 2.71, "Zn54–O61": 2.84, "Si151–O207": 2.81}}, {"eV_higher": 1.49, "net_spin_moment_mu_B": 0, "new_bonds_angstrom": {"In28–O246": 2.09, "O131–O246": 1.51}}, {"eV_higher": 1.58, "net_spin_moment_mu_B": 0, "new_bonds_angstrom": {"O116–O246": 1.48, "Si161–O246": 1.65}, "broken_bonds_angstrom": {"O116–Si161": 2.34}}, {"eV_higher": 1.63, "net_spin_moment_mu_B": 0, "new_bonds_angstrom": {"Zn52–O188": 2.27, "Si174–O246": 1.66, "O244–O246": 1.46}, "broken_bonds_angstrom": {"Si174–O244": 2.5}}, {"eV_higher": 1.69, "net_spin_moment_mu_B": 0, "new_bonds_angstrom": {"Si151–O246": 1.65, "O244–O246": 1.46}, "broken_bonds_angstrom": {"Si151–O244": 2.36}}, {"eV_higher": 1.74, "net_spin_moment_mu_B": 0, "new_bonds_angstrom": {"In28–O127": 2.41, "Si151–O246": 1.66, "O207–O246": 1.45}, "broken_bonds_angstrom": {"Si151–O207": 2.59}}]}}, {"charge": "−2", "formation_energy_eV": {"HSE06": 4.66, "HISS": 5.47}, "in_HSE06": {"net_spin_moment_mu_B": 0, "atoms": [{"atom": "O246", "bonds_angstrom": {"Si151": 1.598, "Zn53": 1.967, "In28": 2.173}, "bond_angles_degrees": [95.1, 113.2, 151.7], "iao_charge": -1.01}, {"atom": "Ga4", "bonds_angstrom": {"O121": 1.826, "O237": 1.844, "O234": 1.856, "O79": 1.891}, "bond_angles_degrees": [89.5, 90.5, 93.1, 108.2, 130.9, 135.0], "iao_charge": 1.08, "iao_charge_in_the_clean_stack": 1.07}, {"atom": "O74", "bonds_angstrom": {"Ga10": 1.853, "In35": 2.097, "Ga13": 2.136}, "bond_angles_degrees": [94.9, 114.4, 126.1], "iao_charge": -0.8, "iao_charge_in_the_clean_stack": -0.78}, {"atom": "In26", "bonds_angstrom": {"O196": 2.026, "O220": 2.056, "O207": 2.076, "O226": 2.157, "O136": 2.18}, "iao_charge": 1.23, "iao_charge_in_the_clean_stack": 1.23}, {"atom": "O79", "bonds_angstrom": {"Ga9": 1.879, "Ga4": 1.891, "In32": 2.102}, "bond_angles_degrees": [101.8, 102.5, 130.0], "iao_charge": -0.81, "iao_charge_in_the_clean_stack": -0.79}, {"atom": "In28", "bonds_angstrom": {"O131": 1.977, "O207": 2.062, "O223": 2.137, "O246": 2.173, "O136": 2.182}, "iao_charge": 1.3, "iao_charge_in_the_clean_stack": 1.3}, {"atom": "O196", "bonds_angstrom": {"Ga18": 1.831, "Zn50": 1.925, "In26": 2.026}, "bond_angles_degrees": [99.6, 118.1, 136.0], "iao_charge": -0.96, "iao_charge_in_the_clean_stack": -0.86}, {"atom": "In36", "bonds_angstrom": {"O243": 2.097, "O209": 2.112, "O63": 2.113, "O85": 2.116, "O66": 2.21}, "iao_charge": 1.25, "iao_charge_in_the_clean_stack": 1.23}], "new_bonds_angstrom": {"Ga9–O231": 2.11, "Ga18–O188": 2.1, "In26–O207": 2.08, "In28–O246": 2.17, "In37–O130": 2.12, "Zn41–O207": 1.94, "Zn48–O70": 2.25, "Zn49–O61": 2.12, "Zn49–O202": 2.11, "Zn50–O196": 1.92, "Zn53–O246": 1.97, "Si151–O246": 1.6}, "broken_bonds_angstrom": {"Ga4–O74": 2.45, "In26–O79": 3.43, "In28–O196": 4.28, "In36–O130": 2.76, "In37–O188": 2.58, "Zn49–O100": 3.17, "Zn49–O178": 2.97, "Zn50–O78": 2.61, "Zn50–O220": 2.77, "Zn54–O61": 2.76, "Si151–O207": 4.11}, "largest_move_of_a_host_atom_angstrom": {"within 5 Å": 2.53, "beyond": 1.01}, "included_correction_for_periodic_images_eV": -0.14, "near_atoms_angstrom": {"O246": [0.07, -0.03, 0.06], "Si151": [-1.37, -0.17, 0.75], "Zn53": [0.01, 0.87, -1.69], "In28": [2.22, -0.29, 0.07], "O244": [-1.8, 1.32, 1.26], "O207": [1.75, -0.09, -1.93], "O184": [-2.51, -0.73, -0.27], "O230": [-1.2, -1.09, 2.07], "O243": [-0.48, 2.76, -0.56], "Si174": [-1.0, 2.69, 0.94], "O131": [2.26, -0.64, 2.01], "O83": [-0.96, -0.19, -2.99], "O64": [-0.85, -2.81, -1.35], "O223": [2.71, 1.74, -0.38], "O116": [0.27, 2.86, 1.92], "Ga18": [-0.65, -2.05, -3.09], "O85": [0.69, 2.36, -2.87], "O136": [3.76, -1.48, -0.92], "O196": [1.11, -2.25, -3.57], "In26": [2.88, -1.51, -2.92], "In36": [0.6, 4.13, -1.72], "O66": [2.53, 4.35, -0.66], "O226": [3.63, 0.29, -3.83], "O63": [-0.37, -5.33, -0.65], "O220": [3.53, -3.45, -3.14], "Zn50": [1.06, -4.05, -4.23], "Ga9": [-3.5, -1.57, -4.94], "O209": [1.62, 5.43, -3.04], "O234": [3.15, -1.33, -5.98], "O79": [-5.25, -2.2, -4.67], "In32": [5.05, -4.15, -4.32], "Ga4": [4.92, -1.76, -6.31], "O121": [-4.65, -0.7, -6.73], "O237": [4.45, -3.51, -6.66], "Ga13": [-5.35, 0.87, -7.5], "Ga10": [2.73, -0.38, -9.11], "O74": [4.44, -0.63, -8.43], "In35": [5.23, -1.4, -10.21]}}}], "to_add_to_HSE06's_formation_energies_eV": {"with O from amorphous SiO₂ that is in equilibrium with the element Si": 4.29}, "charges_tried_and_not_held": {"HSE06": {"−1": "the charge or a change of bonds went elsewhere in the stack"}, "r²SCAN": {"−1": "the charge or a change of bonds went elsewhere in the stack"}}, "agreement_of_the_functionals": {"formation_energies_of_one_sign": "2 of 4"}, "run_times": ["r²SCAN relaxation in our DFT code, 40 runs (245 to 246 atoms): 100 to 1,415 s each on 16 vCPUs (AMD EPYC, Intel Xeon, Intel Xeon 6975P-C, Intel Xeon Platinum 8375C, Intel Xeon Platinum 8488C).", "search of the defect's forms with the learned potential PET-MAD, 2 runs (246 atoms): 506 to 737 s each on 16 vCPUs (AMD EPYC).", "r²SCAN single point with a search for lower states in our DFT code, 5 runs (245 to 246 atoms): 126 to 2,764 s each on 16 vCPUs (AMD EPYC, Intel Xeon).", "r²SCAN rough single points on the proposed forms in our DFT code, 8 runs (246 atoms): 101 to 168 s each on 16 vCPUs (AMD EPYC, Intel Xeon).", "relaxations with a learned potential, and not DFT, 8 runs (246 atoms): 8 to 22 s each on one shared H100.", "r²SCAN relaxation in our DFT code, 3 runs (245 to 246 atoms): 15 to 20 s each on one H100.", "r²SCAN single point with a search for lower states in our DFT code (246 atoms): 36 s on one H100.", "HSE06 relaxation in our DFT code (245 atoms): 22 s on one H200.", "HSE06 single point with a search for lower states in our DFT code (245 atoms): 39 s on one H200.", "HSE06 relaxation in our DFT code, 14 runs (246 to 491 atoms): 19 to 116 s each on one H100.", "HSE06 single point with a search for lower states in our DFT code, 8 runs (246 atoms): 36 to 172 s each on one H100.", "HISS single point with a search for lower states in our DFT code (246 atoms): 3,162 s on 32 vCPUs (AMD EPYC).", "HISS single point with a search for lower states in our DFT code (245 atoms): 61 s on one H200.", "HISS single point with a search for lower states in our DFT code, 3 runs (246 atoms): 50 to 57 s each on one H100.", "TASK single point with a search for lower states in our DFT code, 4 runs (246 atoms): 12 to 44 s each on one H100.", "TASK single point with a search for lower states in our DFT code (245 atoms): 119 s on 16 vCPUs (AMD EPYC)."]}